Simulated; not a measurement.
{"material": "LaPd₅ on GaSb(001)", "family": "metallic compounds on III–V and II–VI semiconductors", "design": {"semiconductor": "GaSb", "face": "(001)", "contact": "LaPd5"}, "name": "LaPd₅ on GaSb(001)", "semiconductor": "GaSb", "semiconductor_face": "(001)", "contact": "LaPd5", "contact_structure": "relaxed from COD 1522597", "contact_space_group": "P6/mmm", "spin": "none, so any magnetic order is left out", "terminating_element": null, "segregated_element": null, "method": "Periodic cells of alternating semiconductor and contact, each with two interfaces and its own orientation of the contact, which takes the strain. The learned potential PET-MAD chose each cell's endings and arrangement. Our DFT code then relaxed all but the semiconductor's middle in r²SCAN (PAW, 480 eV). A barrier joins r²SCAN's Fermi level to the bulk's HSE06 band edges through the electrostatic potential in that middle, with spin–orbit coupling in the valence edge. It and the interface energy are means of the cell's two interfaces. The interface energy is against the bulk semiconductor and the strained contact, whose strain energy is the learned potential's, at the chemical potentials given, which are in the middle of any range that is left free, and against the pure element for any added atoms. That with no reservoir has each cell at the potentials that favour it least, of those that the two crystals allow. A relaxation has settled once its forces are under 0.12 eV/Å and the next step promises under 0.03 eV, or once they are under 0.35 eV/Å and two steps have gained under 0.03 eV.", "check_against_measurements": {"summary": "This method failed its comparison with measurements on such contacts. Against 47 published barriers of cleanly laid contacts on III–V crystals, nearly all pure metals and two on an antimony-covered face, it was 0.30 eV off (root mean square), and 0.19 eV too low on average. The difference between two contacts on one crystal was 0.22 eV off, which is worse than the 0.17 eV of predicting none, though the difference between two semiconductors under one metal did beat that. These compounds, the ordered alloys and interface energies are unchecked. So these values are this method's, and aren't known to be a real contact's.", "properties": {}}, "notes": ["every interface is clean and at 0 K; the search lets the outer 3 to 4 Å of each crystal mix, which for a reactive metal can take up most or all of the contact, as that may be only 11 Å thick", "the search is short and can miss the lowest arrangement, and the barriers have no image lowering or band bending", "the k-mesh is shifted to leave out the zone's centre, so states at a band's very edge aren't sampled; a negative barrier means that the Fermi level lies in the band, and its size is rough", "VASP supplied the band edges' small steps from the k-mesh to the true extrema, and the spin–orbit shift"], "caution": "Some of these results are doubtful; see the notes after them.", "electron_barrier_eV": 0.41, "hole_barrier_eV": 0.13, "hse06_band_gap_eV": 0.54, "interface_energy_J_per_m2": -0.8, "interface_energy_with_no_reservoir_J_per_m2": -0.31, "values_are": "means over the cells", "cells_without_a_result": 0, "barrier_standard_error_eV": 0.13, "barrier_standard_error_is": "from the difference between a cell's two interfaces", "chemical_potentials_against_the_elements_eV": {"Ga": -0.23, "Sb": -0.23, "La": -1.82, "Pd": -0.36}, "cells": [{"contact_face": "(11-20)", "contact_strains_percent": [-3.0, -6.3], "area_angstrom2": 75.2, "formula": "Ga33La11Pd46Sb28", "electron_barrier_eV": 0.36, "hole_barrier_eV": 0.18, "interface_energy_J_per_m2": -0.94, "rough_electron_barriers_at_the_semiconductors_upper_and_lower_faces_from_the_field_in_its_middle_eV": [0.12, 0.59], "depth_of_the_deepest_atom_whose_bonding_differs_from_the_bulks_angstrom": 4.6, "k_mesh": [4, 4, 1], "largest_force_eV_per_angstrom": 0.078, "relaxation_settled": true, "thickest_mixed_layer_angstrom": 5.7, "contact_atoms": 57, "contact_atoms_over_3.6_angstrom_from_the_semiconductors": 19, "structure_from_the_learned_potential": {"lattice_angstrom": [[8.672, 0.0, 0.0], [0.0, 8.672, 0.0], [-3.645, 3.651, 35.688]], "species": ["La", "La", "Ga", "Pd", "Pd", "Pd", "Pd", "Pd", "Ga", "Pd", "Pd", "Pd", "Pd", "Ga", "Ga", "Pd", "Sb", "La", "Ga", "Pd", "Sb", "Pd", "Pd", "Pd", "La", "Pd", "Pd", "Sb", "Sb", "Ga", "Ga", "Ga", "Ga", "Sb", "Sb", "Sb", "Sb", "Ga", "Ga", "Ga", "Ga", "Sb", "Sb", "Sb", "Sb", "Ga", "Ga", "Ga", "Ga", "Sb", "Sb", "Sb", "Sb", "Ga", "Ga", "Ga", "Ga", "Sb", "Sb", "Sb", "Sb", "Ga", "Ga", "Ga", "Ga", "Sb", "Sb", "Sb", "Sb", "Ga", "Ga", "Ga", "Ga", "Sb", "Sb", "Sb", "Sb", "La", "Pd", "Pd", "Ga", "Ga", "Pd", "Pd", "Pd", "Pd", "Ga", "La", "La", "Ga", "Pd", "Pd", "Pd", "Pd", "Pd", "Pd", "Pd", "Pd", "Pd", "Pd", "La", "La", "Pd", "Pd", "Pd", "Pd", "Pd", "Pd", "Pd", "Pd", "La", "La", "Pd", "Pd", "Pd", "Pd", "Pd", "Pd"], "cartesian_positions_angstrom": [[1.406, 6.887, -16.041], [5.877, 6.854, -15.886], [3.646, 2.636, -15.784], [7.996, 2.582, -15.01], [1.61, 4.062, -15.361], [5.762, 4.084, -15.377], [5.754, 1.19, -15.295], [1.589, 1.191, -14.931], [3.714, 0.139, -14.292], [7.955, 8.47, -14.273], [7.995, 5.088, -13.922], [3.301, 6.151, -13.712], [4.256, 2.886, -13.41], [1.464, 7.959, -13.061], [5.61, 5.091, -12.97], [5.412, 7.75, -12.868], [1.851, 4.146, -12.744], [7.705, 2.236, -12.261], [7.662, 6.971, -12.267], [2.225, 1.489, -12.113], [4.779, 1.156, -11.282], [0.023, 5.05, -11.052], [4.846, 3.819, -10.901], [0.506, 8.255, -10.782], [3.353, 6.67, -10.621], [6.415, 8.069, -10.166], [2.136, 3.603, -10.049], [6.487, 5.421, -9.706], [2.219, 1.031, -9.44], [0.329, 4.447, -8.565], [8.159, 8.681, -8.498], [3.981, 4.156, -8.507], [4.759, -0.004, -8.392], [4.277, 6.413, -6.953], [4.392, 2.136, -6.842], [0.02, 6.556, -6.904], [-0.041, 2.227, -6.973], [6.504, 2.168, -5.366], [6.504, 6.504, -5.366], [2.168, 2.168, -5.366], [2.168, 6.504, -5.366], [6.504, 4.336, -3.833], [6.504, 8.672, -3.833], [2.168, 4.336, -3.833], [2.168, 8.672, -3.833], [0.0, 0.0, -2.3], [0.0, 4.336, -2.3], [4.336, 0.0, -2.3], [4.336, 4.336, -2.3], [0.0, 2.168, -0.766], [0.0, 6.504, -0.766], [4.336, 2.168, -0.766], [4.336, 6.504, -0.766], [2.168, 6.504, 0.766], [2.168, 2.168, 0.766], [6.504, 6.504, 0.766], [6.504, 2.168, 0.766], [2.168, 8.672, 2.3], [2.168, 4.336, 2.3], [6.504, 8.672, 2.3], [6.504, 4.336, 2.3], [4.336, 4.336, 3.833], [4.336, 0.0, 3.833], [0.0, 4.336, 3.833], [0.0, 0.0, 3.833], [4.336, 6.504, 5.366], [4.336, 2.168, 5.366], [0.0, 6.504, 5.366], [0.0, 2.168, 5.366], [6.606, 2.234, 6.943], [6.514, 6.436, 6.887], [2.064, 2.236, 6.948], [2.158, 6.447, 6.889], [2.041, 8.579, 8.456], [6.616, 8.573, 8.441], [6.58, 4.446, 8.638], [2.11, 4.455, 8.64], [4.336, 2.108, 8.959], [8.681, 4.343, 10.197], [4.345, 5.026, 10.169], [4.352, 7.612, 10.17], [8.67, 7.942, 10.28], [2.259, 0.424, 11.079], [6.451, 0.427, 11.062], [6.383, 3.23, 11.252], [2.298, 3.236, 11.292], [8.685, 2.023, 11.339], [6.603, 6.096, 11.929], [2.081, 6.107, 11.889], [4.338, 1.884, 11.953], [4.369, 8.309, 12.779], [8.677, 8.673, 12.813], [4.365, 4.059, 13.031], [8.668, 3.837, 13.051], [8.68, 6.293, 14.166], [2.184, 7.815, 14.265], [6.518, 7.811, 14.334], [4.348, 6.291, 14.589], [2.169, 4.792, 14.455], [6.525, 4.78, 14.548], [6.571, 1.951, 14.389], [2.124, 1.961, 14.481], [8.728, 4.313, 15.977], [4.293, 3.954, 15.844], [8.716, 8.427, 15.724], [4.328, 8.737, 15.623], [6.514, 3.435, 17.183], [2.182, 3.507, 17.434], [6.501, 0.391, 17.116], [2.214, 0.389, 17.211], [6.397, 6.27, 17.31], [2.295, 6.293, 17.252], [8.708, 1.943, 17.204], [4.343, 1.929, 17.558], [8.674, 8.284, 18.543], [4.382, 8.196, 18.764], [8.581, 4.108, 18.802], [4.436, 4.36, 18.759]]}, "structure_relaxed_in_r2scan": {"lattice_angstrom": [[8.672, 0.0, 0.0], [0.0, 8.672, 0.0], [-3.658, 3.686, 35.73]], "species": ["La", "La", "Ga", "Pd", "Pd", "Pd", "Pd", "Pd", "Ga", "Pd", "Pd", "Pd", "Pd", "Ga", "Ga", "Pd", "Sb", "La", "Ga", "Pd", "Sb", "Pd", "Pd", "Pd", "La", "Pd", "Pd", "Sb", "Sb", "Ga", "Ga", "Ga", "Ga", "Sb", "Sb", "Sb", "Sb", "Ga", "Ga", "Ga", "Ga", "Sb", "Sb", "Sb", "Sb", "Ga", "Ga", "Ga", "Ga", "Sb", "Sb", "Sb", "Sb", "Ga", "Ga", "Ga", "Ga", "Sb", "Sb", "Sb", "Sb", "Ga", "Ga", "Ga", "Ga", "Sb", "Sb", "Sb", "Sb", "Ga", "Ga", "Ga", "Ga", "Sb", "Sb", "Sb", "Sb", "La", "Pd", "Pd", "Ga", "Ga", "Pd", "Pd", "Pd", "Pd", "Ga", "La", "La", "Ga", "Pd", "Pd", "Pd", "Pd", "Pd", "Pd", "Pd", "Pd", "Pd", "Pd", "La", "La", "Pd", "Pd", "Pd", "Pd", "Pd", "Pd", "Pd", "Pd", "La", "La", "Pd", "Pd", "Pd", "Pd", "Pd", "Pd"], "cartesian_positions_angstrom": [[1.432, 6.846, -16.073], [5.855, 6.819, -15.915], [3.652, 2.6, -15.769], [8.0, 2.527, -15.017], [1.61, 3.998, -15.333], [5.767, 4.054, -15.382], [5.761, 1.173, -15.329], [1.584, 1.155, -14.977], [3.718, 0.158, -14.306], [7.955, 8.45, -14.301], [7.99, 5.035, -13.945], [3.304, 6.207, -13.715], [4.282, 2.859, -13.391], [1.466, 7.965, -13.087], [5.625, 5.087, -12.978], [5.446, 7.788, -12.884], [1.882, 4.182, -12.739], [7.752, 2.169, -12.27], [7.678, 6.922, -12.288], [2.174, 1.512, -12.118], [4.735, 1.167, -11.279], [-0.005, 4.964, -11.054], [4.914, 3.832, -10.885], [0.53, 8.198, -10.8], [3.348, 6.655, -10.664], [6.417, 8.112, -10.194], [2.178, 3.602, -10.072], [6.502, 5.484, -9.716], [2.216, 1.003, -9.455], [0.371, 4.429, -8.578], [8.168, 8.68, -8.515], [3.991, 4.18, -8.506], [4.782, 0.015, -8.384], [4.285, 6.444, -6.933], [4.387, 2.162, -6.84], [0.014, 6.542, -6.91], [-0.048, 2.217, -6.973], [6.504, 2.168, -5.366], [6.504, 6.504, -5.366], [2.168, 2.168, -5.366], [2.168, 6.504, -5.366], [6.504, 4.336, -3.833], [6.504, 8.672, -3.833], [2.168, 4.336, -3.833], [2.168, 8.672, -3.833], [0.0, 0.0, -2.3], [0.0, 4.336, -2.3], [4.336, 0.0, -2.3], [4.336, 4.336, -2.3], [0.0, 2.168, -0.766], [0.0, 6.504, -0.766], [4.336, 2.168, -0.766], [4.336, 6.504, -0.766], [2.168, 6.504, 0.766], [2.168, 2.168, 0.766], [6.504, 6.504, 0.766], [6.504, 2.168, 0.766], [2.168, 8.672, 2.3], [2.168, 4.336, 2.3], [6.504, 8.672, 2.3], [6.504, 4.336, 2.3], [4.336, 4.336, 3.833], [4.336, 0.0, 3.833], [0.0, 4.336, 3.833], [0.0, 0.0, 3.833], [4.336, 6.504, 5.366], [4.336, 2.168, 5.366], [0.0, 6.504, 5.366], [0.0, 2.168, 5.366], [6.608, 2.27, 6.937], [6.519, 6.416, 6.87], [2.062, 2.266, 6.937], [2.151, 6.412, 6.87], [2.073, 8.574, 8.408], [6.607, 8.578, 8.404], [6.586, 4.462, 8.647], [2.102, 4.455, 8.641], [4.338, 2.133, 9.018], [8.681, 4.216, 10.179], [4.345, 5.049, 10.128], [4.351, 7.617, 10.152], [8.67, 8.154, 10.21], [2.287, 0.418, 11.04], [6.398, 0.416, 11.038], [6.375, 3.213, 11.278], [2.301, 3.221, 11.321], [8.684, 2.004, 11.458], [6.604, 6.088, 11.927], [2.061, 6.105, 11.877], [4.33, 1.858, 11.977], [4.359, 8.302, 12.815], [8.671, 8.572, 12.796], [4.362, 4.016, 13.068], [8.666, 3.87, 13.063], [8.668, 6.282, 14.23], [2.176, 7.78, 14.281], [6.518, 7.803, 14.351], [4.356, 6.276, 14.546], [2.173, 4.804, 14.47], [6.517, 4.766, 14.568], [6.584, 1.94, 14.431], [2.116, 1.954, 14.54], [8.73, 4.251, 15.972], [4.287, 3.95, 15.865], [8.718, 8.469, 15.729], [4.312, 8.715, 15.638], [6.507, 3.411, 17.209], [2.184, 3.478, 17.453], [6.492, 0.367, 17.127], [2.211, 0.35, 17.264], [6.427, 6.247, 17.275], [2.237, 6.262, 17.22], [8.704, 1.926, 17.286], [4.334, 1.9, 17.59], [8.646, 8.255, 18.563], [4.391, 8.147, 18.782], [8.586, 4.14, 18.79], [4.429, 4.359, 18.764]]}}, {"contact_face": "(11-21)", "contact_strains_percent": [4.8, -6.9], "area_angstrom2": 94.0, "formula": "Ga44La13Pd51Sb40", "electron_barrier_eV": 0.47, "hole_barrier_eV": 0.07, "interface_energy_J_per_m2": -0.66, "rough_electron_barriers_at_the_semiconductors_upper_and_lower_faces_from_the_field_in_its_middle_eV": [0.59, 0.35], "depth_of_the_deepest_atom_whose_bonding_differs_from_the_bulks_angstrom": 4.6, "k_mesh": [4, 4, 1], "largest_force_eV_per_angstrom": 0.052, "relaxation_settled": true, "thickest_mixed_layer_angstrom": 4.5, "contact_atoms": 64, "contact_atoms_over_3.6_angstrom_from_the_semiconductors": 18, "structure_from_the_learned_potential": {"lattice_angstrom": [[4.336, 8.672, 0.0], [-8.672, 4.336, 0.0], [6.025, 0.835, 37.017]], "species": ["Pd", "Pd", "La", "La", "Ga", "Ga", "Ga", "Pd", "Pd", "Pd", "Pd", "Pd", "Pd", "Pd", "La", "Ga", "La", "Sb", "Sb", "Sb", "Sb", "Sb", "Pd", "Pd", "Ga", "Ga", "Ga", "Ga", "Ga", "Sb", "Sb", "Sb", "Sb", "Sb", "Ga", "Ga", "Ga", "Ga", "Ga", "Sb", "Sb", "Sb", "Sb", "Sb", "Ga", "Ga", "Ga", "Ga", "Ga", "Sb", "Sb", "Sb", "Sb", "Sb", "Ga", "Ga", "Ga", "Ga", "Ga", "Sb", "Sb", "Sb", "Sb", "Sb", "Ga", "Ga", "Ga", "Ga", "Ga", "Sb", "Sb", "Sb", "Sb", "Sb", "Ga", "Ga", "Ga", "Ga", "Ga", "Sb", "Sb", "Sb", "Sb", "Sb", "Ga", "Ga", "Ga", "Ga", "Sb", "La", "Sb", "Pd", "Pd", "Sb", "Pd", "Sb", "Pd", "Pd", "Pd", "Ga", "Ga", "Ga", "Pd", "Pd", "Pd", "Ga", "Pd", "Sb", "Ga", "Ga", "La", "La", "Pd", "Pd", "Pd", "Pd", "Pd", "Pd", "La", "La", "Pd", "Pd", "Pd", "Pd", "Pd", "Pd", "Pd", "Pd", "Pd", "Pd", "La", "La", "Pd", "Pd", "Pd", "Pd", "Pd", "Pd", "Pd", "Pd", "Pd", "Pd", "La", "La", "Pd", "Pd", "Pd", "Pd"], "cartesian_positions_angstrom": [[2.201, 9.063, -14.399], [-4.104, 6.804, -14.194], [-3.2, 11.799, -13.521], [-1.089, 5.299, -13.483], [-2.868, 2.675, -13.562], [-4.996, 9.038, -13.629], [-6.453, 6.162, -13.591], [-0.265, 1.983, -13.096], [2.388, 6.679, -13.005], [0.042, 7.971, -13.04], [-2.61, 8.771, -12.946], [-4.673, 4.426, -13.008], [1.533, 4.035, -12.615], [-0.546, 10.516, -12.226], [2.15, 9.43, -11.211], [0.848, 6.292, -11.033], [-4.159, 6.77, -10.984], [-4.545, 10.188, -10.99], [-5.905, 3.855, -10.648], [-1.193, 8.334, -10.636], [0.984, 1.945, -10.684], [-1.992, 4.161, -10.197], [2.068, 4.355, -9.953], [2.453, 7.141, -9.197], [-4.137, 4.238, -8.628], [0.077, 4.408, -8.483], [0.514, 8.592, -8.457], [3.931, 8.977, -8.529], [-5.052, 8.764, -8.135], [0.029, 10.809, -6.983], [-4.322, 6.437, -7.0], [-4.34, 10.983, -6.91], [-0.009, 2.282, -6.849], [-0.011, 6.526, -6.876], [2.168, 6.504, -5.366], [-2.168, 2.168, -5.366], [-2.168, 6.504, -5.366], [-2.168, 10.84, -5.366], [-6.504, 6.504, -5.366], [2.168, 8.672, -3.833], [-2.168, 4.336, -3.833], [-2.168, 8.672, -3.833], [-6.504, 4.336, -3.833], [-6.504, 8.672, -3.833], [-4.336, 8.672, -2.3], [0.0, 0.0, -2.3], [0.0, 4.336, -2.3], [0.0, 8.672, -2.3], [-4.336, 4.336, -2.3], [-4.336, 10.84, -0.766], [0.0, 2.168, -0.766], [0.0, 6.504, -0.766], [0.0, 10.84, -0.766], [-4.336, 6.504, -0.766], [-2.168, 6.504, 0.766], [-2.168, 10.84, 0.766], [-6.504, 6.504, 0.766], [2.168, 6.504, 0.766], [-2.168, 2.168, 0.766], [-2.168, 8.672, 2.3], [-6.504, 4.336, 2.3], [-6.504, 8.672, 2.3], [2.168, 8.672, 2.3], [-2.168, 4.336, 2.3], [0.0, 4.336, 3.833], [0.0, 8.672, 3.833], [-4.336, 4.336, 3.833], [-4.336, 8.672, 3.833], [0.0, 0.0, 3.833], [0.0, 6.504, 5.366], [0.0, 10.84, 5.366], [-4.336, 6.504, 5.366], [-4.336, 10.84, 5.366], [0.0, 2.168, 5.366], [-6.507, 6.391, 6.92], [2.175, 6.488, 6.822], [-2.187, 2.101, 6.912], [-2.168, 6.545, 6.944], [-2.151, 10.903, 6.974], [2.297, 8.578, 8.374], [-6.443, 8.677, 8.307], [-2.087, 8.689, 8.51], [-6.752, 4.352, 8.596], [-2.167, 4.301, 8.452], [0.177, 8.178, 10.0], [0.193, 4.75, 9.964], [-4.468, 4.597, 9.981], [-4.346, 8.623, 9.996], [-3.999, 11.04, 11.392], [-1.166, 0.989, 11.221], [-7.033, 6.617, 11.367], [-2.041, 4.269, 11.162], [-4.422, 6.643, 11.523], [0.094, 10.735, 11.573], [0.252, 6.378, 11.793], [-2.033, 7.559, 12.139], [2.619, 4.663, 12.169], [-5.899, 4.252, 12.236], [-2.054, 10.033, 13.1], [2.38, 7.15, 12.843], [-0.197, 3.798, 12.838], [-3.586, 5.012, 13.163], [-2.582, 2.789, 13.637], [-3.504, 12.132, 14.049], [-1.236, 5.627, 14.152], [-4.521, 9.614, 14.038], [-3.406, 7.461, 14.391], [-0.864, 1.035, 14.664], [1.231, 5.301, 14.511], [-5.337, 3.208, 14.563], [-6.323, 6.452, 14.722], [0.105, 8.552, 14.715], [2.894, 7.042, 15.384], [-3.432, 4.83, 15.621], [2.113, 9.265, 16.895], [-4.409, 6.965, 16.97], [0.682, 6.409, 16.812], [-5.757, 4.367, 16.856], [-3.065, 10.126, 16.802], [-0.995, 3.677, 16.884], [-4.16, 2.291, 16.51], [2.555, 4.568, 16.551], [-1.842, 7.019, 16.537], [0.332, -0.066, 16.878], [-0.192, 8.647, 18.035], [-6.936, 6.59, 17.822], [-1.287, 10.954, 18.905], [0.974, 4.603, 18.925], [-2.691, 8.2, 18.916], [-0.553, 1.467, 18.984], [2.519, 7.313, 19.163], [-4.073, 5.179, 19.206], [-7.139, 4.309, 19.357], [-1.104, 6.141, 18.98], [-5.246, 8.331, 19.204], [-3.03, 2.191, 19.014], [-3.633, 10.404, 20.175], [-1.141, 3.75, 20.329], [4.326, 8.232, 21.658], [-2.252, 5.911, 21.535], [2.837, 5.299, 21.638], [-3.549, 3.36, 21.477], [-0.794, 8.977, 20.965], [1.366, 2.314, 21.144], [-1.904, 1.312, 21.376], [-3.843, 7.967, 21.493], [0.351, 5.937, 21.286], [-6.133, 3.225, 21.643]]}, "structure_relaxed_in_r2scan": {"lattice_angstrom": [[4.336, 8.672, 0.0], [-8.672, 4.336, 0.0], [5.985, 0.87, 37.045]], "species": ["Pd", "Pd", "La", "La", "Ga", "Ga", "Ga", "Pd", "Pd", "Pd", "Pd", "Pd", "Pd", "Pd", "La", "Ga", "La", "Sb", "Sb", "Sb", "Sb", "Sb", "Pd", "Pd", "Ga", "Ga", "Ga", "Ga", "Ga", "Sb", "Sb", "Sb", "Sb", "Sb", "Ga", "Ga", "Ga", "Ga", "Ga", "Sb", "Sb", "Sb", "Sb", "Sb", "Ga", "Ga", "Ga", "Ga", "Ga", "Sb", "Sb", "Sb", "Sb", "Sb", "Ga", "Ga", "Ga", "Ga", "Ga", "Sb", "Sb", "Sb", "Sb", "Sb", "Ga", "Ga", "Ga", "Ga", "Ga", "Sb", "Sb", "Sb", "Sb", "Sb", "Ga", "Ga", "Ga", "Ga", "Ga", "Sb", "Sb", "Sb", "Sb", "Sb", "Ga", "Ga", "Ga", "Ga", "Sb", "La", "Sb", "Pd", "Pd", "Sb", "Pd", "Sb", "Pd", "Pd", "Pd", "Ga", "Ga", "Ga", "Pd", "Pd", "Pd", "Ga", "Pd", "Sb", "Ga", "Ga", "La", "La", "Pd", "Pd", "Pd", "Pd", "Pd", "Pd", "La", "La", "Pd", "Pd", "Pd", "Pd", "Pd", "Pd", "Pd", "Pd", "Pd", "Pd", "La", "La", "Pd", "Pd", "Pd", "Pd", "Pd", "Pd", "Pd", "Pd", "Pd", "Pd", "La", "La", "Pd", "Pd", "Pd", "Pd"], "cartesian_positions_angstrom": [[2.244, 8.997, -14.398], [-4.06, 6.77, -14.228], [-3.124, 11.748, -13.54], [-1.027, 5.209, -13.482], [-2.853, 2.592, -13.627], [-4.935, 9.024, -13.671], [-6.397, 6.112, -13.585], [-0.224, 1.943, -13.134], [2.443, 6.64, -12.99], [0.082, 7.932, -12.981], [-2.543, 8.762, -13.011], [-4.597, 4.408, -12.992], [1.59, 4.001, -12.663], [-0.493, 10.526, -12.171], [2.166, 9.433, -11.194], [0.874, 6.3, -11.048], [-4.088, 6.762, -11.013], [-4.516, 10.207, -10.958], [-5.893, 3.874, -10.645], [-1.189, 8.386, -10.632], [0.986, 1.898, -10.702], [-2.003, 4.167, -10.184], [2.041, 4.339, -10.001], [2.452, 7.157, -9.22], [-4.142, 4.254, -8.6], [0.063, 4.415, -8.499], [0.526, 8.592, -8.415], [3.88, 8.968, -8.442], [-5.062, 8.796, -8.182], [0.026, 10.812, -6.968], [-4.336, 6.466, -7.004], [-4.334, 10.996, -6.914], [-0.009, 2.306, -6.837], [-0.023, 6.513, -6.873], [2.168, 6.504, -5.366], [-2.168, 2.168, -5.366], [-2.168, 6.504, -5.366], [-2.168, 10.84, -5.366], [-6.504, 6.504, -5.366], [2.168, 8.672, -3.833], [-2.168, 4.336, -3.833], [-2.168, 8.672, -3.833], [-6.504, 4.336, -3.833], [-6.504, 8.672, -3.833], [-4.336, 8.672, -2.3], [0.0, 0.0, -2.3], [0.0, 4.336, -2.3], [0.0, 8.672, -2.3], [-4.336, 4.336, -2.3], [-4.336, 10.84, -0.766], [0.0, 2.168, -0.766], [0.0, 6.504, -0.766], [0.0, 10.84, -0.766], [-4.336, 6.504, -0.766], [-2.168, 6.504, 0.766], [-2.168, 10.84, 0.766], [-6.504, 6.504, 0.766], [2.168, 6.504, 0.766], [-2.168, 2.168, 0.766], [-2.168, 8.672, 2.3], [-6.504, 4.336, 2.3], [-6.504, 8.672, 2.3], [2.168, 8.672, 2.3], [-2.168, 4.336, 2.3], [0.0, 4.336, 3.833], [0.0, 8.672, 3.833], [-4.336, 4.336, 3.833], [-4.336, 8.672, 3.833], [0.0, 0.0, 3.833], [0.0, 6.504, 5.366], [0.0, 10.84, 5.366], [-4.336, 6.504, 5.366], [-4.336, 10.84, 5.366], [0.0, 2.168, 5.366], [-6.508, 6.392, 6.906], [2.171, 6.502, 6.81], [-2.193, 2.094, 6.922], [-2.166, 6.54, 6.944], [-2.148, 10.926, 6.95], [2.308, 8.572, 8.39], [-6.453, 8.687, 8.271], [-2.092, 8.71, 8.475], [-6.704, 4.355, 8.592], [-2.138, 4.301, 8.467], [0.136, 8.189, 9.949], [0.255, 4.709, 9.995], [-4.44, 4.559, 10.019], [-4.358, 8.63, 9.94], [-4.119, 10.96, 11.399], [-1.173, 0.976, 11.247], [-7.058, 6.596, 11.359], [-2.01, 4.202, 11.167], [-4.453, 6.694, 11.537], [0.077, 10.734, 11.576], [0.217, 6.42, 11.754], [-2.055, 7.582, 12.162], [2.517, 4.654, 12.176], [-5.849, 4.272, 12.255], [-2.078, 10.074, 13.074], [2.318, 7.119, 12.884], [-0.118, 3.819, 12.86], [-3.557, 5.037, 13.137], [-2.581, 2.789, 13.622], [-3.465, 12.14, 14.064], [-1.232, 5.656, 14.14], [-4.551, 9.567, 14.026], [-3.341, 7.495, 14.448], [-0.88, 1.011, 14.644], [1.219, 5.285, 14.592], [-5.278, 3.203, 14.572], [-6.313, 6.421, 14.746], [0.098, 8.573, 14.733], [2.933, 7.029, 15.41], [-3.464, 4.86, 15.588], [2.092, 9.262, 16.893], [-4.413, 6.993, 16.957], [0.691, 6.422, 16.851], [-5.752, 4.346, 16.918], [-3.072, 10.16, 16.834], [-1.013, 3.689, 16.915], [-4.122, 2.341, 16.56], [2.548, 4.578, 16.602], [-1.846, 6.91, 16.607], [0.333, 0.023, 16.85], [-0.246, 8.685, 17.966], [-6.91, 6.583, 17.862], [-1.277, 10.985, 18.97], [0.955, 4.58, 18.95], [-2.715, 8.182, 18.9], [-0.556, 1.509, 18.957], [2.552, 7.319, 19.19], [-4.071, 5.209, 19.226], [-7.23, 4.249, 19.355], [-1.027, 6.216, 19.082], [-5.251, 8.368, 19.204], [-3.044, 2.127, 19.063], [-3.603, 10.369, 20.247], [-1.187, 3.756, 20.327], [4.345, 8.21, 21.722], [-2.254, 5.884, 21.567], [2.854, 5.28, 21.66], [-3.559, 3.294, 21.509], [-0.789, 8.918, 20.915], [1.358, 2.268, 21.102], [-1.862, 1.287, 21.362], [-3.86, 7.921, 21.474], [0.354, 5.831, 21.375], [-6.131, 3.28, 21.668]]}}], "notes_on_the_results": {"notes": ["at electron barriers under 0.20 eV the Fermi level is inside r²SCAN's own conduction band, whose electrons may hold the barrier up", "in all of its cells the two crystals have mixed, so the interface isn't abrupt: the barrier there is that of the mixed layer found, and not of the contact's own crystal and face, and the interface energy includes the heat of that reaction, as far as this thin cell and short search let it go", "the search could add or remove atoms at the chemical potentials given, as if from a reservoir, and the interface energy includes what that gained; had the two crystals been their only source, with pure elements left over, the same cells would give −0.31 J/m², or less if those elements reacted in turn", "the calculated gap is 0.2 to 0.4 eV narrower than the measured one"]}, "run_times": ["structure search with the learned potential PET-MAD, 3 runs (118 to 189 atoms): 840 to 999 s each on 16 vCPUs (AMD EPYC).", "r²SCAN relaxation in our DFT code, 2 runs (118 to 148 atoms): 361 to 382 s each on 16 vCPUs (AMD EPYC, Intel Xeon).", "r²SCAN single point in our DFT code (118 atoms): 639 s on 16 vCPUs (AMD EPYC).", "r²SCAN single point in our DFT code (148 atoms): 178 s on 60 vCPUs (AMD EPYC)."]}